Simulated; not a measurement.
{"property": "core-level binding energies and their shifts (XPS)", "surface": "Si₀.₅Ge₀.₅(100), with OH on each dimer's Si and H on its Ge, on alternate sides of the row", "species": "What this step leaves on the surface.", "step": "First ligand exchange, on Si₀.₅Ge₀.₅(100), with OH on each dimer's Si and H on its Ge, on alternate sides of the row: SiMe₃(NMe₂) binds at O–H and loses NMe₂ as HNMe₂", "equation": "O–H* + SiMe₃(NMe₂) → O–SiMe₃* + HNMe₂", "notation": "A star marks what is bound to the surface. Me is methyl and NMe₂ is dimethylamido.", "molecules": ["SiMe₃(NMe₂), (dimethylamino)trimethylsilane (DMATMS)", "HNMe₂, dimethylamine"], "structure_from": "r²SCAN+rVV10 in our DFT code relaxed it, after a search with a learned potential. In that functional the step's energy is -1.09 eV, where a negative one is downhill. That doesn't show that the step occurs, and the product may have lower forms.", "series": ["Core levels after a step on several surfaces: SiMe₃(NMe₂) binds at X–H and loses NMe₂ as HNMe₂, changing the surface"], "slab": "The slab was cut from the bulk crystal, with 7 atomic layers and an H-capped back. The lowest 2 layers and their H are held. The best arrangements from annealing with the learned potential PET-MAD-S were at most 0.01 eV lower in DFT. Here its cell has 29 Si, 28 Ge, 4 O, 32 H and 3 C in all, on 1.22 nm², which makes 0.82 of the added species per nm². The alloy is one random arrangement, with each layer half Ge and every dimer Si–Ge, whereas Ge gathers at a real face.", "definition": "A binding energy is the energy that takes one electron out of that atom's core shell, with the other electrons relaxed and the nuclei held, as in the main line of an X-ray photoelectron spectrum (XPS). It counts from the clean face's vacuum level, with the substrate's own lines held where they are on the clean face, as spectra are aligned in practice. A measured spectrum counts from the sample's Fermi level, and so lies several eV lower, so it's the distances between the lines here, the substrate's included, that compare with one. A shift is this line less the other, so that a positive one is a higher binding energy. Its initial-state part is the change in the depth of the shell's Kohn–Sham level without a hole, and its final-state part is the rest, which is negative where the hole is better screened. Satellites, multiplets and vibrations are left out.", "method": "Plane-wave PAW DFT in VASP 6.6.1, in r²SCAN, HSE06 and PBEsol, all on that one structure, with a cutoff of 450 eV, real-space projectors, Gaussian smearing of 0.05 eV, a shifted 2×2 mesh, and the Coulomb kernel cut off across the vacuum. The PAW files are Si_GW, Ge_d, O, H and C. Each energy is the difference of two self-consistent total energies, with and without the hole (ΔSCF). The hole is spherical and has no spin, and the rest of the core is frozen. The runs have no spin. The electron leaves the slab. Our own classical correction turns the thin slab, with a hole in every cell, into a thick solid with one hole. It treats the hole as a charge in a layered dielectric (after Komsa and Pasquarello, Phys. Rev. Lett. 110, 095505, 2013), whose permittivity is the slab's own answer to a field in r²SCAN. With a hole the bands' fillings are held, with few or no empty bands, so VASP's warnings of too few bands and of their order are expected. The energy is minimised until a step gains under 3 meV, or for at most 16 steps (twice, if those still gain over 30), in PBEsol from the ground state's orbitals, and then in each other functional from the last one's. That aims at the state which grows out of the ground state, though where the hole pulls an empty level down, electrons can drift into it. Ge's 3d shell is in the valence, so a hole in its 3p shell stands in for one in 3d. HSE06 took one point of that mesh, plus r²SCAN's change from there to the whole mesh. Charges are Bader's, from critic2, and count the hole's own. They're only a rough guide to a shift, since a hole makes its atom's basin swell, and the border between two atoms of one element moves easily. So a species' gain of Bader electrons overstates what the hole draws from the slab, most of all where its atom is bonded to the surface. A bond here is a distance within about 0.4 Å of the sum of two covalent radii. For H that is 0.3 Å, so a line's fragment may be named without an H that bridges to the surface.", "scale": "The calculation gives only differences, so each functional is made to match one measured line of each element, which no shift depends on: Si 2p3/2 at 107.1 eV in SiH4 gas (our estimate from the 107.3 eV that Ozaki et al., 2016 give for Si 2p, which we take for the doublet's centre); C 1s at 290.84 eV in CH4 gas (as given by Wang and Chong, 2025); O 1s at 539.9 eV in H2O gas (as given by Ozaki et al., 2016); Ge 3d5/2 at 36.85 eV in GeH4 gas (our estimate from the unresolved doublet's 36.9 eV in Perry and Jolly, 1973, on a later calibration).", "known_errors": "Our lab check was on bare and ended faces of Si, Ge, diamond and SiC, small organic molecules on Si and Ge, and bare III–V faces. r²SCAN missed 31 measured shifts between two lines of one element in one sample by 0.12 eV on average, or 25% of their mean size (HSE06 by 0.12 eV and PBEsol by 0.14 eV), and by 0.6 at most, and had the right sign in 24 of the 25 of 0.2 eV or more. It missed 6 distances between lines of unlike elements by 0.17 eV on average, or 0.06% (HSE06 by 0.16 eV and PBEsol by 0.24 eV), and by 0.3 at most. In a change of those from one species or surface to another it missed by 0.23 eV, or 25% of the changes' mean size. That met our own marks. It had no case like this one, with such a species on this sort of substrate, so these values' errors may be larger. On the molecules by which we chose the PAW files, r²SCAN's shifts differed on average from those of all-electron PySCF, whose whole core relaxes, by 0.18 eV for Si (7%; 6 molecules; 0.11 eV in the final-state part alone), 0.05 eV for C (1%; 10 molecules; 0.03 eV in the final-state part alone), 0.03 eV for O (2%; 8 molecules; 0.05 eV in the final-state part alone) and 0.04 eV for Ge (1%; 5 molecules; 0.10 eV in the final-state part alone). In tests on a few insulators and semiconductors, a line moved by 0.03 eV on average and 0.16 at most with the holes twice as far apart, at the same coverage (21 holes, in PBEsol); by 0.03 eV on average and 0.10 at most with a thicker slab (9 holes, in PBEsol); by 0.01 eV on average and 0.08 at most with a finer k-mesh (15 holes, in PBEsol); by 0.03 eV on average and 0.13 at most with a cutoff of 600 eV and exact projectors (9 holes, in r²SCAN). Between our thin slabs of one compound, the distance of the substrate's own lines from each other varies by up to about 0.4 eV (0.7 in SrTiO₃). No shift of a surface species from a free molecule was checked against measurements, and such a one also has the error of the face's vacuum level. The lines are for this coverage, and include the field of the species in the other cells. In three PBEsol tests outside metals, a quarter of the coverage moved a line by 0.14 to 0.37 eV, or 14 to 27% of the species' change to the vacuum level. A line also depends on its structure: bonds 0.02 Å shorter moved one molecule's Hf 4f by 0.22 eV.", "substrate": {"about": "Its own lines are of a hole on one atom near the clean slab's middle, which is only 6 Å under its outermost atoms, moved by their initial-state shifts to the mean of that element's atoms there.", "binding_energy_eV": {"Si 2p3/2": {"r²SCAN": 103.64, "HSE06": 103.74, "PBEsol": 103.76}, "Ge 3d5/2": {"r²SCAN": 33.32, "HSE06": 33.42, "PBEsol": 33.37}}, "standard_deviation_of_those_atoms'_levels_in_r²SCAN_eV": {"Si": 0.15, "Ge": 0.1}, "electronic_permittivity_in_the_slab's_middle_in_r²SCAN": 12.2, "change_of_the_vacuum_level_from_the_clean_face's_in_r²SCAN_eV": -0.08}, "lines": [{"line": "Si 2p3/2", "atom": "Si1", "which_is": "Si in C3H9Si, bonded to 3 C, and to O of the surface", "atoms_like_it_with_itself": 1, "bond_lengths_ang": {"C": [1.85, 1.87, 1.87], "surface O": [1.65]}, "height_over_the_clean_face's_outermost_heavy_atom_ang": 1.2, "binding_energy_eV": {"r²SCAN": 105.51, "HSE06": 105.53, "PBEsol": 105.45}, "shifts": [{"from": "the substrate's own line", "eV": {"r²SCAN": 1.88, "HSE06": 1.79, "PBEsol": 1.69}, "initial-state_part_in_r²SCAN_eV": 0.02, "final-state_part_in_r²SCAN_eV": 1.86}, {"from": "free SiMe3(NMe2)'s Si bonded to N and 3 C", "eV": {"r²SCAN": -0.34, "HSE06": -0.35, "PBEsol": -0.41}, "initial-state_part_in_r²SCAN_eV": 0.9, "final-state_part_in_r²SCAN_eV": -1.24}], "in_r²SCAN": {"bader_charge_without_and_with_the_hole_e": [2.93, 2.23], "species'_gain_of_bader_electrons_with_the_hole": 0.25, "correction_for_the_hole's_images_already_included_eV": 2.96}}, {"line": "C 1s", "atom": "C2", "which_is": "C in C3H9Si, bonded to 3 H and Si", "atoms_like_it_with_itself": 3, "bond_lengths_ang": {"H": [1.09, 1.09, 1.1], "Si": [1.87]}, "height_over_the_clean_face's_outermost_heavy_atom_ang": 0.8, "binding_energy_eV": {"r²SCAN": 288.7, "HSE06": 288.73, "PBEsol": 288.7}, "shifts": [{"from": "free SiMe3(NMe2)'s C bonded to 3 H and Si", "eV": {"r²SCAN": -0.97, "HSE06": -0.96, "PBEsol": -1.04}, "initial-state_part_in_r²SCAN_eV": 0.54, "final-state_part_in_r²SCAN_eV": -1.51}], "in_r²SCAN": {"bader_charge_without_and_with_the_hole_e": [-0.71, -1.41], "species'_gain_of_bader_electrons_with_the_hole": 0.12, "range_of_the_like_atoms'_initial-state_shifts_from_this_one_eV": [-0.22, 0.04], "correction_for_the_hole's_images_already_included_eV": 2.87}}, {"line": "O 1s", "atom": "O3", "which_is": "surface O bonded to Si, and to Si of the species", "atoms_like_it_with_itself": 1, "bond_lengths_ang": {"Si": [1.63], "species Si": [1.65]}, "height_over_the_clean_face's_outermost_heavy_atom_ang": 0.1, "binding_energy_eV": {"r²SCAN": 535.8, "HSE06": 535.73, "PBEsol": 535.82}, "in_r²SCAN": {"bader_charge_without_and_with_the_hole_e": [-1.65, -0.96], "correction_for_the_hole's_images_already_included_eV": 2.69}}], "agreement_of_the_functionals": {"shifts_whose_sign_they_agree_on": 3, "shifts_whose_sign_they_disagree_on": 0, "their_mean_span": "0.11 eV, or 10% of the shifts' mean size"}, "clean_face's_top_atoms'_binding_energies_in_r²SCAN_eV": ["O bonded to H and Si, 0.0 Å deep: 536.54", "Si bonded to O and 3 Ge, 1.5 Å deep: 104.56", "Si bonded to O, Si and 2 Ge, 1.6 Å deep: 104.53", "Si bonded to O, 2 Si and Ge, 1.6 Å deep: 104.51"], "structure": {"about": "In Å, with z along the outward normal. The atoms with lines are numbered, and the rest of the species and the slab's nearest atoms follow.", "cell_ang": [[11.067, 0.0, 0.0], [0.0, 11.067, 0.0], [0.0, 0.0, 25.0]], "atoms": ["Si1 0.00 0.00 0.00", "C2 1.79 0.40 -0.33", "O3 -0.92 0.82 -1.09", "C -0.50 0.56 1.70", "H -0.33 1.63 1.82", "H -1.56 0.36 1.87", "H 0.07 0.04 2.47", "C -0.34 -1.82 -0.23", "H 0.33 -2.43 0.38", "H -0.20 -2.08 -1.29", "H -1.38 -2.05 0.03", "H 2.04 0.19 -1.38", "H 2.46 -0.20 0.30", "H 1.98 1.46 -0.14", "Si -1.21 1.16 -2.66", "H -0.34 -4.12 -0.86", "H 4.21 0.83 -0.90", "H 2.03 3.64 -1.26", "H -3.56 -1.96 -1.22", "H 2.29 -2.47 -1.25", "O -0.62 -4.98 -1.20", "O 5.10 0.51 -1.11", "Ge 3.59 -0.85 -3.88", "Ge 2.66 -2.78 -2.71", "Si 0.81 -3.63 -4.00", "Ge -2.94 2.89 -2.72", "Ge 0.65 2.05 -3.88", "Ge -2.06 -0.68 -3.95", "H -3.35 3.25 -1.28"]}, "run_times": ["the ground state of a slab in VASP, in PBEsol and then r²SCAN, with its answer to a field (96 atoms): 1,217 s on 16 vCPUs (AMD EPYC).", "the ground state of a slab in VASP, in PBEsol and then r²SCAN and then HSE06 (96 atoms): 1,715 s on 16 vCPUs (AMD EPYC).", "a core hole of a slab in VASP, in PBEsol and then r²SCAN, 3 runs (96 atoms): 507 to 736 s each on 16 vCPUs (AMD EPYC).", "a core hole of a slab in VASP, in PBEsol and then r²SCAN and then HSE06, 3 runs (96 atoms): 810 to 1,115 s each on 16 vCPUs (AMD EPYC, Intel Xeon)."]}